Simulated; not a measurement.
{"formula": "KPb2LaCl8", "space_group": "Pmmm", "property": "band gap", "method": {"name": "HSE06, without phonons or spin–orbit coupling, but for the values that name the coupling", "program": "dft", "known_error": "In our tests on ten halides of Tl or Pb, HSE06 without spin–orbit coupling missed the measured gap by 0.3 eV on average, either way."}, "notes": ["The change that spin–orbit coupling makes to the gap is from HSE06 made self-consistent with it.", "If this is a halide perovskite, its gap with the coupling is far too narrow: in our tests by 0.5 eV with germanium, and in static cubic cells by 1.1 to 2.1 with tin and 1.5 with lead.", "Coordinates of k are in the reciprocal axes of the conventional cell."], "caution": "The crystal's structure or ground state is in some doubt; see the notes after the results.", "structure": {"cell": {"a": 4.95, "b": 7.017, "c": 9.814}, "sites": [["K", "1a", 0, 0, 0], ["Pb", "2t", 0.5, 0.5, 0.2339], ["La", "1c", 0, 0, 0.5], ["Cl", "2o", 0.5, 0.2618, 0], ["Cl", "2p", 0.5, 0.2335, 0.5], ["Cl", "4u", 0, 0.2516, 0.2666]], "relaxed_in": "r²SCAN+rVV10", "starting_structure": "a calculated one from the Alexandria database"}, "values": {"band_gap_eV": 4.34, "gap_type": "direct", "valence_top_at": "zone-boundary point k = (0, 0.5, 0)", "conduction_bottom_at": "zone-boundary point k = (0, 0.5, 0)", "least_direct_gap_eV": 4.34, "band_gap_with_spin_orbit_eV": 3.87, "least_direct_gap_with_spin_orbit_eV": 3.87}, "ground_state": {"method": "r²SCAN+rVV10", "program": "dft", "energy_above_hull_meV_per_atom": 47, "band_gap_eV": 3.74, "band_gap_with_spin_orbit_eV": 3.27, "magnetic_order": "none"}, "notes_on_the_results": {"notes": ["The remaining notes are on the crystal's structure and ground state.", "The crystal's relaxation moved far from the starting structure.", "The crystal's relaxation began in space group P2/m with 12 atoms in the primitive cell, and ended within 0.03 Å of the higher symmetry of space group Pmmm."]}, "run_times": {"this_property": ["HSE06 single point with band energies, 2 runs (12 atoms): 15 s (16 k-points, bands at 4 k-points) and 17 s (18 k-points, bands at 1 k-point) on 16 vCPUs (Intel Xeon).", "HSE06+SOC single point with band energies (12 atoms, 18 k-points, bands at 1 k-point): 73 s on 16 vCPUs (Intel Xeon).", "Together these used 28 vCPU-minutes."]}}